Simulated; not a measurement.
{"formula": "Rb3W2Cl9", "space_group": "P6_3/mmc", "property": "band gap", "method": {"name": "HSE06, without phonons or spin–orbit coupling", "program": "dft", "known_error": "In our one test on a magnet of a 4d or 5d metal HSE06's gap was about 2 eV wider than the measured one, and in 44 magnetic insulators of 3d metals it missed by 0.7 eV on average."}, "notes": ["Whether the gap is direct is judged in the zone of the magnetic cell, which is twice as large as the crystal's primitive cell and folds its bands.", "Excitations within a partly filled d shell can absorb light far below this gap.", "Spin–orbit coupling, which is left out, may change this gap.", "An atomic sphere holds only a third to three quarters of a 4d or 5d ion's spin.", "The remaining notes are on the crystal's structure and ground state.", "The magnetic orders were compared without spin–orbit coupling, which is strong on W, and can change which is lowest.", "r²SCAN+U+rVV10 can choose the wrong magnetic order, or give one to a crystal that really has none."], "caution": "The crystal's structure or ground state is in some doubt; see the notes after the results.", "values": {"band_gap_eV": 3.1, "gap_type": "indirect", "least_direct_gap_eV": 3.18, "band_gap_with_spin_orbit_eV": null, "sizes_of_the_largest_moments_within_atomic_spheres_μB": {"W": 1.6}}, "structure": {"cell": {"a": 7.056, "c": 17.546}, "sites": [["Rb", "2b", 0, 0, 0.25], ["Rb", "4f", "1/3", "2/3", 0.0697], ["W", "4f", "1/3", "2/3", 0.6651], ["Cl", "6h", 0.4993, 0.9986, 0.25], ["Cl", "12k", 0.1698, 0.3396, 0.5888]], "relaxed_in": "r²SCAN+U+rVV10 (U = 3 eV on W)", "starting_structure": "a calculated one from the Materials Cloud three-dimensional crystals database, as copied in the data set Massive Atomic Diversity"}, "ground_state": {"method": "r²SCAN+U+rVV10", "program": "dft", "energy_above_hull_meV_per_atom": 0, "band_gap_eV": 3.85, "band_gap_with_spin_orbit_eV": 3.68, "magnetic_order": "antiferromagnetic"}, "notes_on_the_results": {"notes": ["HSE06 with spin–orbit coupling isn't set up here for magnets. The change that the coupling makes in r²SCAN+U+rVV10 would leave a gap of 2.92 eV, but what it does to this partly filled shell there needn't hold in HSE06.", "The remaining notes are on the crystal's structure and ground state.", "The crystal's relaxation began in space group P6_3/m with 28 atoms in the primitive cell, and ended within 0.03 Å of the higher symmetry of space group P6_3/mmc.", "The lowest calculated mixture of competing phases rests on the fitted energy of W, with which that metal's compounds are usually off by 0.1 eV for each of its atoms, and seldom by over 0.3. Alloys and other metal-rich compounds of W are left out in r²SCAN+U+rVV10, and one of them might lower the mixture.", "The ground state's band edges weren't searched for again with spin–orbit coupling, so its gap with that may be too wide.", "The gap in r²SCAN+U+rVV10 may be too narrow, but a U on Mo or W can also open a gap in a crystal that is really a metal.", "A U works against bonds between atoms of Mo or W, and favours moments in their place: in our tests with r²SCAN, it removed the pairs of MoO₂'s measured structure, and took the real La₂Mo₂O₇ from 9 to 67 meV per atom above the hull. Here such atoms have moments and lie near enough to bond, so those moments, the structure and any gap may be false, and the crystal may seem more stable than it is."]}, "run_times": {"this_property": ["HSE06 single point with band energies (56 atoms, 4 k-points, bands at 3 k-points, spin-polarised): 2.5 min on 32 vCPUs (AMD EPYC).", "PBEsol+U single point (56 atoms, 2 k-points, spin-polarised): 30 s on 4 vCPUs (AMD EPYC).", "HSE06 single point (56 atoms, 4 k-points, spin-polarised): 10 min on 32 vCPUs (AMD EPYC).", "Together these used 6.9 vCPU-hours."]}}